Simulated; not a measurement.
{"formula": "CsCdAsS3", "space_group": "P2_1/c", "property": "refractive index and optical absorption", "method": {"name": "r²SCAN+rVV10 by independent particles, moved to HSE06's gap, without excitons, local fields, phonons or spin–orbit coupling", "program": "dft", "known_error": "In our tests on 54 crystals with direct gaps over 1.2 eV, it missed the refractive index measured below the gap by 3% on average, while Abbe numbers were about a quarter too high, and absorption near the edge was often only half the measured."}, "notes": ["Local fields, which are strong in a molecule or a molecular ion, would lower the index most along its bonds, and can halve the birefringence.", "The onsets share the error of HSE06's gap. In our tests on 150 semiconductors to which it gave 1 to 4 eV, HSE06 missed the measured gap by 0.3 eV on average, and was up to about 1 eV too narrow in ionic ones.", "Coordinates of k are in the reciprocal axes of the conventional cell.", "The remaining notes are on the crystal's structure and ground state.", "The gap in r²SCAN+rVV10 is typically 20 to 30% too narrow, by our tests."], "structure": {"cell": {"a": 10.201, "b": 6.622, "c": 13.987, "beta": 131.75}, "sites": [["Cs", "4e", 0.105, 0.201, 0.1792], ["Cd", "4e", 0.4852, 0.1812, 0.1446], ["As", "4e", 0.4043, 0.659, 0.0368], ["S", "4e", 0.2226, 0.0962, 0.4812], ["S", "4e", 0.2661, 0.6739, 0.3531], ["S", "4e", 0.34, 0.6379, 0.6343]], "relaxed_in": "r²SCAN+rVV10", "starting_structure": "a measured one from the Crystallography Open Database"}, "values": {"refractive_index_at_long_wavelengths": 2.18, "electronic_permittivity": 4.75, "refractive_index_at_589_nm": 2.29, "refractive_index_at_589_nm_by_polarisation": {"perpendicular to the bc plane": 2.15, "along c": 2.35, "along b": 2.35}, "birefringence_at_long_wavelengths": 0.163, "birefringence_at_589_nm": 0.201, "abbe_number": 15, "onset_of_direct_absorption_at_1_per_μm_eV": 3.63, "onset_above_band_gap_eV": 0.1, "onset_of_direct_absorption_at_10_per_μm_eV": 3.73, "direct_absorption_at_589_nm_per_μm": 0, "efficiency_of_an_ideal_solar_cell_0.5_μm_thick_by_direct_absorption_percent": 0.7}, "ground_state": {"method": "r²SCAN+rVV10", "program": "dft", "energy_above_hull_meV_per_atom": 0, "magnetic_order": "none"}, "notes_on_the_results": {"notes": ["Every transition is moved up by 0.61 eV, which makes the least direct gap 3.63 eV, as in HSE06. The band gap in HSE06 is 3.53 eV, and without phonons nothing is absorbed between the two.", "The transition across r²SCAN+rVV10's least direct gap, at a point near k = (0.04, 0.39, 0.14), is weak: its Kane energy 2|p|²/m is 0.30 eV, as a mean over polarisations. That is summed over the 2 transitions within about 0.03 eV of the lowest. The first transition at that point whose mean Kane energy is 1 eV or more lies 0.98 eV higher.", "The polarisations' onsets lie close together: their spread, from where one reaches 1 per μm to where all do, is 0.03 eV.", "Up to 11 eV, the mean ε₂, smoothed by 0.1 eV, has peaks of 6.1 at 5.4 eV, 5.6 at 6.3 eV and 7.7 at 7.2 eV."]}, "run_times": {"this_property": ["HSE06 single point with band energies (24 atoms, 18 k-points, bands at 7 k-points): 35 s on 32 vCPUs (AMD EPYC).", "r²SCAN+rVV10 single point with independent-particle optics (24 atoms, 24 k-points, 12-point k-mesh for the optics, 248 bands, k·p interpolation between the k-points): 40 s on 16 vCPUs (AMD EPYC).", "r²SCAN+rVV10 single point with independent-particle optics (24 atoms, 24 k-points, 1 k-point for the optics, 52 empty bands): 28 s on 16 vCPUs (AMD EPYC).", "Together these used 37 vCPU-minutes."]}}